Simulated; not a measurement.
{"reaction": "[InH2(vinyl)]2 → 2 InH2(vinyl)", "what": "Splitting the dimer of dihydrido(vinyl)indium, in the gas", "ligands": {"vinyl": "vinyl"}, "about": "Each species is calculated as one uncharged molecule in vacuum, in its lowest form found, whatever its form in a real solid, liquid or vapour. Molecules are chosen to fill series, and some have never been made.", "series": ["Splitting the dimer of MH2(vinyl), in the gas", "Splitting the dimer of In(vinyl)Z2, in the gas", "Splitting the dimer of InH2Z, in the gas"], "method": {"program": "The DFT code, in Gaussian basis sets, with all electrons and scalar relativity (X2C).", "structures": "Shapes, conformers and spins were searched with the learned potential OrbMol-v2. The lowest few of each spin were then relaxed in PBE0-D3(BJ), which also gave the harmonic vibrations. That used x2c-TZVPPall on C and H, and the energies' basis on other atoms.", "energies": "Single points on those structures, each with a search for lower electronic states, in x2c-TZVPPall (quadruple zeta from K on) with added diffuse functions, and with no counterpoise correction. Open shells are unrestricted, and so is a singlet where that lowers it. Each species has the spin that is lowest in ωB97M-V, which is the main method. ωB97M(2) is a double hybrid.", "CCSD(T)": "On restricted Hartree–Fock orbitals, in x2c-TZVPPall, plus MP2's change on going to x2c-QZVPPall with added diffuse functions. Hf to Hg instead have cc-pwCVTZ-PP and cc-pwCVQZ-PP, with core potentials. The valence is correlated, with any shells just under it, and the rest is frozen. It isn't extrapolated to a complete basis.", "thermal_terms": "An ideal gas at 1 bar, of rigid rotors with PBE0-D3(BJ)'s unscaled harmonic vibrations. The entropy of modes under about 100 cm⁻¹ is damped by Grimme's formula. Only one conformer counts, so entropies and free energies of floppy molecules are rough. All the methods share these terms, and the spin–orbit shift.", "charges_and_bond_orders": "Intrinsic charges and spin populations come from the DFT code's own form of intrinsic atomic orbitals, and bond orders are Wiberg–Mayer indices in similar orbitals.", "spin_orbit_coupling": "Its shift is that of self-consistent two-component PBE0, in a triple-zeta basis with spin–orbit core potentials on heavy atoms. A light degenerate radical has its first-order lowering instead, and a free F, Cl or Br atom has its hydride's shift plus that lowering (an atom's from the DFT code's built-in PBE atom)."}, "check_against_measurements": "This reaction counts as unchecked, as the check had too few cases like it. On 20 measured enthalpies of splitting dimers (halides of Li, Na, K, Al, Ga, In, Sn and Fe, and Al2Me6), ωB97M-V is off by a mean of 5 kJ/mol (3.1%), and passes the marks that were set beforehand.", "check_of_the_search": "Of 139 random reactions that were searched again, with 2.5 times the effort and other random starts, 0 of 263 species and 2 of 32 saddles came out over 4 kJ/mol lower. The largest fall in a barrier was 41 kJ/mol (13%). The reaction enthalpies moved by a mean of 0.1 kJ/mol (0.04%). That leaves out 1 whose repeat hadn't ended.", "products_less_reactants": {"enthalpy_at_298_K_kJ_per_mol": {"ωB97M-V": 81.7, "PBE0-D3(BJ)": 90.2, "r²SCAN-D4": 93.3, "ωB97M(2)": 87.2, "CCSD(T)": 88.7}, "agreement": "The 5 values agree on its sign. They span 12 kJ/mol, or 14% of ωB97M-V's.", "its_parts_kJ_per_mol": {"ωB97M-V electronic energy": 89.7, "spin–orbit shift": -0.3, "PBE0-D3(BJ) zero-point energy": -8.8, "heating to 298 K": 1.1}, "PBE0-D3(BJ)_entropy_at_298_K_J_per_mol_K": 178, "ωB97M-V_Gibbs_energy_at_1_bar_kJ_per_mol": {"298 K": 29, "500 K": -11, "700 K": -51}, "D3(BJ)_dispersion's_part_of_PBE0's_value_kJ_per_mol": 13.6}, "ceilings_on_the_rate": {"method": "A rough ceiling, as no path was searched: the equilibrium constant, times the rate at which the two products would rejoin if every collision of hard spheres 5 Å across did so, and at most kT/h. A barrier to rejoining, a change of spin or the need to line up makes the real rate lower, perhaps by powers of ten. It's the forward rate alone, in the high-pressure limit, so a small molecule at a reactor's pressure can be far slower, and a surface far faster. The rates aren't checked against measurements, and an error of 10 kJ/mol changes one 8-fold at 300 °C. The methods share their entropies, whose error can be tenfold too, and isn't in the spread.", "200 °C": {"log10_of_the_rate_per_s": {"ωB97M-V": 10.0, "PBE0-D3(BJ)": 9.1, "r²SCAN-D4": 8.7, "ωB97M(2)": 9.4, "CCSD(T)": 9.2}, "spread_across_methods_in_powers_of_ten": 1.3, "in_ωB97M-V": {"set_by": "the products' parting", "ΔH_kJ_per_mol": 80, "log10_of_the_prefactor_of_exp(−ΔH/RT)_per_s": 18.9}}, "300 °C": {"log10_of_the_rate_per_s": {"ωB97M-V": 11.6, "PBE0-D3(BJ)": 10.9, "r²SCAN-D4": 10.6, "ωB97M(2)": 11.1, "CCSD(T)": 11.0}, "spread_across_methods_in_powers_of_ten": 1.1, "in_ωB97M-V": {"set_by": "the products' parting", "ΔH_kJ_per_mol": 79, "log10_of_the_prefactor_of_exp(−ΔH/RT)_per_s": 18.9}}, "400 °C": {"log10_of_the_rate_per_s": {"ωB97M-V": 12.8, "PBE0-D3(BJ)": 12.1, "r²SCAN-D4": 11.9, "ωB97M(2)": 12.4, "CCSD(T)": 12.2}, "spread_across_methods_in_powers_of_ten": 0.9, "in_ωB97M-V": {"set_by": "the products' parting", "ΔH_kJ_per_mol": 78, "log10_of_the_prefactor_of_exp(−ΔH/RT)_per_s": 18.8}}}, "species": [{"species": "[InH2(vinyl)]2", "name": "dihydrido(vinyl)indium dimer", "formula": "C4H10In2", "spin": "singlet", "starts_relaxed": {"by the learned potential": 64, "by DFT, until clearly higher": 6}, "in_PBE0-D3(BJ)": {"bonds_to_the_centre": [{"ligand": "H", "count": 2, "binds": "bridging", "distances_Å": {"In–H": [1.93, 1.968]}, "sum_of_those_bonds'_orders": 0.91, "ligand's_intrinsic_charge_e": -0.19}, {"ligand": "H", "count": 2, "distances_Å": {"In–H": 1.709}, "bond_order": 0.94, "relaxed_force_constant_N_per_m": 199, "ligand's_intrinsic_charge_e": -0.16}, {"ligand": "vinyl", "count": 2, "distances_Å": {"In–C": 2.13}, "bond_order": 0.88, "relaxed_force_constant_N_per_m": 209, "ligand's_intrinsic_charge_e": -0.28}], "angles_degrees": {"C–In–H": [106, 108, 133], "H–In–H": [82, 106, 109]}, "distance_between_the_centres_Å": 2.951, "bond_order_between_the_centres": 0.34, "centre's_charge_e": {"intrinsic": 0.62, "Bader": 1.17}, "dipole_moment_D": 1.03, "highest_filled_level_eV": -7.63, "orbital_gap_eV": 6.27, "zero_point_energy_kJ_per_mol": 286.7, "entropy_at_298_K_J_per_mol_K": 442, "strongest_harmonic_infrared_bands_[cm⁻¹,km/mol]": [[443, 253], [478, 213], [1077, 416], [1201, 1054], [1857, 399]], "atoms_Å": "In 0.000 0.000 0.000; H -1.460 1.160 -0.497; H 0.892 -0.418 -1.396; C -0.164 1.408 2.713; C 0.552 0.564 1.978; H 0.140 1.696 3.717; H -1.089 1.852 2.358; H 1.469 0.165 2.407; In -2.919 -0.157 -0.401; H -1.462 -1.313 0.115; H -3.356 -0.486 -2.020; C -3.600 -0.124 2.585; C -4.036 0.210 1.375; H -4.192 0.058 3.479; H -2.632 -0.589 2.749; H -5.017 0.673 1.296"}}, {"species": "InH2(vinyl)", "name": "dihydrido(vinyl)indium", "formula": "C2H5In", "spin": "singlet", "starts_relaxed": {"by the learned potential": 32, "by DFT, until clearly higher": 3}, "in_PBE0-D3(BJ)": {"bonds_to_the_centre": [{"ligand": "H", "count": 2, "distances_Å": {"In–H": 1.725}, "bond_order": 0.93, "relaxed_force_constant_N_per_m": 188, "ligand's_intrinsic_charge_e": -0.18}, {"ligand": "vinyl", "count": 1, "distances_Å": {"In–C": 2.136}, "bond_order": 0.88, "relaxed_force_constant_N_per_m": 208, "ligand's_intrinsic_charge_e": -0.3}], "angles_degrees": {"C–In–H": [116, 122], "H–In–H": [122]}, "centre's_charge_e": {"intrinsic": 0.67, "Bader": 1.16}, "dipole_moment_D": 0.63, "highest_filled_level_eV": -7.6, "orbital_gap_eV": 5.81, "zero_point_energy_kJ_per_mol": 138.9, "entropy_at_298_K_J_per_mol_K": 310, "strongest_harmonic_infrared_bands_[cm⁻¹,km/mol]": [[516, 103], [545, 151], [600, 118], [1799, 215], [1810, 221]], "atoms_Å": "In 0.000 0.000 0.000; H -0.532 1.238 1.077; H 1.396 0.189 -1.003; C -0.606 -2.810 -1.008; C -1.031 -1.863 -0.173; H -1.116 -3.767 -1.111; H 0.274 -2.680 -1.632; H -1.920 -2.073 0.417"}}], "notes_on_the_results": {"remarks": ["The dimer is bridged by 2 H."]}, "run_times": ["search over shapes, conformers and spins, with the learned potential OrbMol-v2, 2 runs (8 to 16 atoms): 39 to 211 s each on 4 vCPUs (AMD EPYC).", "PBE0-D3(BJ) relaxations and vibrations, in the DFT code (16 atoms): 767 s on 8 vCPUs (AMD EPYC).", "single points in four functionals, with PBE0's charges and bond orders, in the DFT code (16 atoms): 157 s on 8 vCPUs (AMD EPYC).", "PBE0-D3(BJ) relaxations and vibrations, in the DFT code (8 atoms): 200 s on 4 vCPUs (AMD EPYC).", "single points in four functionals, with PBE0's charges and bond orders, in the DFT code (8 atoms): 45 s on 4 vCPUs (AMD EPYC).", "PBE0 single points without and with spin–orbit coupling, in the DFT code (16 atoms): 11 s on 8 vCPUs (AMD EPYC).", "CCSD(T) in a triple-zeta basis, and MP2 in a quadruple-zeta one, in the DFT code (16 atoms): 201 s on 16 vCPUs (AMD EPYC).", "PBE0 single points without and with spin–orbit coupling, in the DFT code (8 atoms): 7 s on 4 vCPUs (AMD EPYC).", "CCSD(T) in a triple-zeta basis, and MP2 in a quadruple-zeta one, in the DFT code (8 atoms): 19 s on 8 vCPUs (AMD EPYC)."]}